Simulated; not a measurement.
{"formula": "Cs2V2O5", "space_group": "C2/m", "property": "magnetic ground state among collinear orders", "method": {"name": "r²SCAN+U (U = 1 eV on V)", "program": "dft", "known_error": "On oxides and halides with a U in our tests, it told rightly whether a magnet has a net moment or is an antiferromagnet in 158 of 184, missed measured ordered moments by 0.3 μB on average, and gave an order to 10 of 11 that really have none. Its competing phases and elements may have used any of our builds. Put on one zero, their energies agreed within 0.13 meV per atom in nine of ten, but about one magnetic run in fifty ended in another state."}, "notes": ["The moments are spins alone, and a site's is that within a sphere whose radius is about 0.4 of its atom's shortest bond.", "A label such as O2 counts that element's sites, in the structure's order.", "A U can give moments to a compound with one d electron that really has none, as it does the metal SrVO₃, and VO₂, whose ions really pair."], "caution": "Some of these results are doubtful; see the notes after them.", "structure": {"cell": {"a": 11.048, "b": 3.883, "c": 7.513, "beta": 102.24}, "sites": [["Cs", "4i", 0.3995, 0, 0.6647], ["V", "4i", 0.1482, 0, 0.9143], ["O", "2a", 0, 0, 0], ["O", "4i", 0.1233, 0, 0.6879], ["O", "4i", 0.3211, 0, 0.0274]], "relaxed_in": "r²SCAN+U (U = 1 eV on V)", "starting_structure": "a calculated one from the Open Quantum Materials Database"}, "values": {"magnetic_order": "antiferromagnetic", "kind_of_order_is_decided_in_this_method": true, "net_moment_μB_per_formula_unit": 0.0, "site_moments_μB": {"V": [0.71, -0.71], "O2": [0.07, -0.07]}, "list_of_orders": [{"order": "the ground state's order (spins opposed in none of the V–V pairs at 3.04 Å, all at 3.78 Å, none at 3.89 Å and all at 6.37 Å)", "energy_meV_per_magnetic_atom": -33}, {"order": "spins opposed in none of the V–V pairs at 3.04 Å, all at 3.78 Å, none at 3.89 Å and none at 6.37 Å", "energy_meV_per_magnetic_atom": -33}, {"order": "spins opposed in all of the V–V pairs at 3.04 Å, all at 3.78 Å, none at 3.89 Å and all at 6.37 Å", "energy_meV_per_magnetic_atom": -16.9}, {"order": "spins opposed in all of the V–V pairs at 3.04 Å, all at 3.78 Å, none at 3.89 Å and none at 6.37 Å", "energy_meV_per_magnetic_atom": -16.9}, {"order": "spins opposed in half of the V–V pairs at 3.04 Å, all at 3.78 Å, all at 3.89 Å and none at 6.37 Å", "energy_meV_per_magnetic_atom": -15.5}, {"order": "parallel spins", "energy_meV_per_magnetic_atom": 0}]}, "ground_state": {"method": "r²SCAN+U", "program": "dft", "energy_above_hull_meV_per_atom": 44}, "notes_on_the_results": {"notes": ["By their coarse meshes of k-points, the list's energies can be several meV off.", "Spins are parallel out to 3.04 Å, and opposed in all of the V–V pairs at 3.76 Å and in none at 3.88 Å. The spins form alternating (1 0 −1) layers, 3.4 Å apart. The pairs that O bridges at over 140° are V–O–V at 3.76 Å (180°), all opposed; and V–O–V at 3.88 Å (151°), all parallel.", "This is the lowest state found from 13 collinear starts. The list's distances and energies, per V, are from rougher runs with fewer k-points, on the structure relaxed from parallel spins. With the two compared states relaxed and with the full k-points, this state lies 34 meV per V below parallel spins. The list leaves out further states, from −15.4 up.", "The electrons with a U may settle in several states, and this is the lowest that a search found in this cell."]}}